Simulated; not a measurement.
{"formula": "Ca2Nb2O7", "space_group": "Cmc2_1", "property": "refractive index and optical absorption", "method": {"name": "r²SCAN by independent particles, moved to HSE06's gap, without excitons, local fields, phonons or spin–orbit coupling", "program": "dft", "known_error": "In our tests on 54 crystals with direct gaps over 1.2 eV, it missed the refractive index measured below the gap by 3% on average, while Abbe numbers were about a quarter too high, and absorption near the edge was often only half the measured."}, "notes": ["The onsets share the error of HSE06's gap. In our tests on 35 oxides of early transition metals to which it gave over 4 eV, HSE06's gap was always wider than the measured one, mostly an edge of absorption, by 1.0 eV on average.", "The remaining notes are on the crystal's structure and ground state.", "In a wide-gap oxide of Ti, V, Nb, Ta, Mo or W, the gap in r²SCAN is typically 0 to 15% below the measured edge of absorption, by our tests."], "values": {"refractive_index_at_long_wavelengths": 2.06, "electronic_permittivity": 4.26, "refractive_index_at_589_nm": 2.12, "refractive_index_at_589_nm_by_polarisation": {"along a": 2.1, "along b": 2.11, "along c": 2.13}, "birefringence_at_long_wavelengths": 0.028, "birefringence_at_589_nm": 0.027, "abbe_number": 29, "onset_of_direct_absorption_at_1_per_μm_eV": 4.81, "onset_above_band_gap_eV": 0.34, "onset_of_direct_absorption_at_10_per_μm_eV": 5.25, "direct_absorption_at_589_nm_per_μm": 0, "efficiency_of_an_ideal_solar_cell_0.5_μm_thick_by_direct_absorption_percent": 0.0}, "measured": ["Measured on Ca2Nb2O7 (phase not stated): refractive index 2.16 (single crystal, middle principal value).", "Measured on Ca2Nb2O7 (phase not stated): refractive index 2.17 (single crystal, greatest principal value).", "Measured on Ca2Nb2O7 (P21): refractive index 1.97 (single crystal, least principal value).", "Measured on Ca2Nb2O7 (P21): refractive index 2.17 (single crystal, greatest principal value).", "Measured on Ca2Nb2O7 (P21): refractive index 2.16 (single crystal, middle principal value)."], "structure": {"cell": {"a": 3.879, "b": 26.363, "c": 5.594}, "sites": [["Ca", "4a", 0, 0.0505, 0], ["Ca", "4a", 0, 0.2127, 0.4448], ["Nb", "4a", 0, 0.3388, 0.4875], ["Nb", "4a", 0, 0.4415, 0.0109], ["O", "4a", 0, 0.0452, 0.5534], ["O", "4a", 0, 0.1485, 0.0271], ["O", "4a", 0, 0.2829, 0.6988], ["O", "4a", 0, 0.3007, 0.2139], ["O", "4a", 0, 0.3839, 0.8358], ["O", "4a", 0, 0.4111, 0.339], ["O", "4a", 0, 0.4858, 0.735]], "relaxed_in": "r²SCAN", "starting_structure": "a guess, made by putting other elements into another crystal's structure, and relaxing or resizing it with learned potentials"}, "ground_state": {"method": "r²SCAN", "program": "dft", "energy_above_hull_meV_per_atom": 22, "magnetic_order": "none"}, "notes_on_the_results": {"notes": ["Every transition is moved up by 1.03 eV, which makes the least direct gap 4.70 eV, as in HSE06. The band gap in HSE06 is 4.47 eV, and without phonons nothing is absorbed between the two.", "The transition across r²SCAN's least direct gap, at Γ, is weak: its Kane energy 2|p|²/m is 0.11 eV, as a mean over polarisations (0.33 along a, 0.00 along b and 0.00 along c). The first transition at that point whose mean Kane energy is 1 eV or more lies 0.68 eV higher.", "Some polarisation reaches 1 per μm at 4.75 eV, and at 5.06 eV all of them do, a spread of 0.31 eV. By axis, it is first reached at 4.75 eV along a, 5.06 eV along b and 5.06 eV along c.", "Up to 12 eV, the mean ε₂, smoothed, has peaks of 7.6 at 6.8 eV and 5.4 at 10.2 eV.", "The remaining notes are on the crystal's structure and ground state.", "The crystal lies 22 meV per atom above another structure of this formula, in space group Pna2_1."]}, "run_times": {"this_property": ["HSE06 single point with band energies (22 atoms, 36 k-points, bands at 5 k-points): 56 s on 16 vCPUs (AMD EPYC).", "r²SCAN single point with independent-particle optics, 2 runs (22 atoms, 80 k-points): 52 s (1 k-point for the optics, 78 empty bands) and 19 min (103 empty bands) on 4 vCPUs (AMD EPYC).", "Together these used 94 vCPU-minutes."]}}